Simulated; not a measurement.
{"formula": "Ba5Pd2Ag", "space_group": "I4/mcm", "property": "relaxed structure and formation energy", "method": {"name": "r²SCAN", "program": "dft", "known_error": "On alloys and other crystals with few anions or none in our tests, it missed measured formation enthalpies by 0.05 eV per atom and volumes by 1.5% on average. Its competing phases and elements may have used any of our builds. Put on one zero, their energies agreed within 0.13 meV per atom in nine of ten, but about one magnetic run in fifty ended in another state."}, "notes": ["A learned potential took the relaxation's first steps, and DFT finished it. No distortion of lower symmetry was looked for, except any that an order of spins or orbitals brings, so the crystal may be unstable against one.", "The hull is built from a list of measured and predicted phases of these elements, in the same method. Most of those were relaxed by a learned potential and then loosely by DFT, which in a few left the potential's cell as it was.", "In our tests the cohesive energies of 22 transition metals missed by 0.4 eV per atom on average, and a compound carries its elements' errors in proportion.", "The states at the Fermi level are averaged over about 0.1 eV.", "A label such as Ba1 counts that element's sites, in the structure's order.", "The formation energy is relative to bcc Ba, fcc Pd (ferromagnetic in r²SCAN, unlike the real metal; the moments lower that metal by about 10 meV per Pd atom) and fcc Ag.", "Our list of phases has no other structure of this formula, so none was compared."], "values": {"formation_energy_eV_per_atom": -0.381, "energy_above_hull_meV_per_atom": 25, "cohesive_energy_eV_per_atom": 3.04, "band_gap_eV": 0.0, "states_at_fermi_level_per_eV_per_atom": 0.66, "unenhanced_sommerfeld_coefficient_mJ_per_K2_per_mol_of_atoms": 1.57, "density_g_per_cm3": 5.57, "volume_Å3_per_atom": 37.53, "magnetic_order": "none", "dimensions_of_bonding": 3, "is_polar": false, "nearest_neighbours_Å": {"Pd–Pd": 2.91, "Ba–Pd": 3.35, "Ba–Ag": 3.7}, "neighbours": {"Ba1": "4 Pd at 3.43 Å, 8 Ba at 3.87 Å and 2 Ag at 4.06 Å", "Ba2": "3 Pd (2 at 3.35 and 1 at 3.36 Å), 2 Ag at 3.70 Å and 4 Ba (2 at 3.87, 1 at 4.15 and 1 at 4.21 Å)", "Pd": "1 Pd at 2.91 Å and 8 Ba (4 at 3.35, 2 at 3.36 and 2 at 3.43 Å)", "Ag": "10 Ba (8 at 3.70 and 2 at 4.06 Å)"}, "lowest_mixture_of_other_formulas": [{"formula": "Ba2Pd", "space_group": "R3m", "share_of_atoms": 0.75, "formation_energy_eV_per_atom": -0.452, "structure_is_from": "OQMD"}, {"formula": "BaAg", "space_group": "Pnma", "share_of_atoms": 0.25, "formation_energy_eV_per_atom": -0.267, "structure_is_from": "the Materials Project"}], "energy_above_that_mixture_meV_per_atom": 25}, "structure": {"cell": {"a": 8.595, "c": 16.259}, "sites": [["Ba", "4c", 0, 0, 0], ["Ba", "16l", 0.1709, 0.6709, 0.1349], ["Pd", "8h", 0.3802, 0.8802, 0], ["Ag", "4a", 0, 0, 0.25]], "relaxed_in": "r²SCAN", "before_relaxation": {"source": "a calculated one from the Alexandria database", "space_group": "I4/mcm", "cell": {"a": 8.702, "c": 16.26}, "sites": [["Ba", "4c", 0, 0, 0], ["Ba", "16l", 0.1691, 0.6691, 0.1355], ["Pd", "8h", 0.3776, 0.8776, 0], ["Ag", "4a", 0, 0, 0.25]]}}, "notes_on_the_results": {"notes": ["The relaxed crystal is itself among the listed phases, one from Alexandria.", "No lower state came from starting with parallel spins. The relaxation ended with a net 0.40 μB in its cell of 16 atoms, which counts as only a trace, so the final run had no spin."]}, "run_times": {"relaxation_and_ground_state": ["The learned potential PET-MAD, first guess at the structure, which DFT may not use (16 atoms): 17 s on 4 vCPUs (Intel Xeon).", "r²SCAN single point, 2 runs (16 atoms): 15 s (75 k-points, light settings) and 31 s (16 k-points, spin-polarised) on 4 vCPUs (Intel Xeon).", "r²SCAN single point, 2 runs (16 atoms, 75 k-points, spin-polarised, light settings): 14 to 15 s each on 16 vCPUs (AMD EPYC).", "r²SCAN relaxation, 3 runs (16 atoms): from 12 s (147 k-points, 3 steps) to 34 s (75 k-points, spin-polarised, 5 steps) on 16 vCPUs (AMD EPYC), summing to 79 s.", "r²SCAN single point with band energies (16 atoms, 75 k-points, bands at 61 k-points): 23 s on 16 vCPUs (Intel Xeon).", "Together these used 39 vCPU-minutes."]}}